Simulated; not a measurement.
{"fragment": "SiH2I2", "formula": "SiH2I2", "covered_by": "Cl*, 14 in the cell, or 9.1 a nm²", "face": "NbSi₂(10-12)", "about": "Part of a network of reactions for the thermal atomic layer deposition of NbSi2 on itself. The slab was cut from the crystal at rev-vdW-DF2's lattice (a = 4.810, c = 6.607 Å), and is 7.6 Å thick, with its lowest 52% of atoms held and Si outermost. In rev-vdW-DF2 it had the lowest surface energy, by only 1 to 3%, of 24 endings of 6 low-index faces that aren't polar, each in its smallest cell, at chemical potentials midway between those of the film's equilibria with its two neighbouring solids. In rev-vdW-DF2's tests of this slab with Cl, CO and an adatom, a finer k-mesh than the energies' moved an energy of adsorption by up to 0.006 eV (0.5%), a wider cell (where the site was the same) by 0.01 eV (1.0%), and more held layers by 0.03 eV (2.5%), where the percentages are of those energies' mean size.", "method": "Plane-wave PAW DFT in our DFT code. rev-vdW-DF2 made the structures and vibrations, from starts that learned potentials proposed, and r²SCAN+rVV10, optB88-vdW and RPBE are single points on those structures. optB88-vdW is close kin to rev-vdW-DF2, so their agreement shows little. RPBE has no dispersion, so it binds large fragments too weakly, to the slab and to each other. A star marks what is adsorbed. Energies are electronic, with no zero-point energy unless they say so. PET-MAD ran with D3 dispersion. The slab is Nb27Si60, with its lowest 45 atoms held, in a cell of 1.53 nm² by 27.5 Å, with a dipole correction. Its k-mesh is 2×2 shifted for structures and 3×3 shifted for energies, which are extrapolated from a Gaussian smearing of 0.2 eV. Each energy had a search for lower electronic states. rev-vdW-DF2's also tested for a magnet, and the other methods have spin only where it found one. In a bond or a structure the slab's atoms are marked (s) and the layer's (l), and z is from the slab's highest atom under the layer alone. Atoms count as bonded within 1.22 times the sum of their covalent radii plus 0.1 Å, and hollows of different stacking aren't told apart. Wavenumbers are with the slab held still, so by the reduced mass the stretch of a bond to one of its atoms is too low, by up to about half where that atom is much the lighter. The layer is held still too, so the stretch of a heavy atom's bond to one of its light atoms can be several times too low. The layer's copies are spectators, and whatever the equation names is added to them. Every structure has that same count, which stay whole on the slab but are arranged anew, and its energy is taken against the layer alone, as its own search arranged it, which needn't be the lowest way. What is added can squeeze the spectators into the rest of a small cell, which can cost more than on a wide face at this coverage. Only a metal atom that is added, bare or in a complex, may bond to spectators, and not if one of its ligands is their like. Any other bond to one counts as another species, and so as another step. Whether such a layer would form, or last at a process's temperature, isn't tested here.", "the_layer_alone_in_rev-vdW-DF2": {"copies_by_their_bonds": {"Cl to 1 Nb and 1 Si": 9, "Cl to 1 Si": 4, "Cl to 2 Nb": 1}, "it_rebuilds_the_face": "It moves atoms of the slab by up to about 1.6 Å."}, "known_errors": ["Against 9 binding energies of H, O and small molecules on Ru, Rh and Ir, derived from measurements, the mean absolute error was 0.33 eV (29% of the mean size) in rev-vdW-DF2, 0.49 (43%) in r²SCAN+rVV10, 0.33 (29%) in optB88-vdW and 0.29 (25%) in RPBE. In rev-vdW-DF2, all of them were too strong. RPBE's error is mostly that of NH₃ and two alkanes, which it binds too weakly or not at all. In rev-vdW-DF2, 7 differences between them of over 0.2 eV (0.61 on average) were 25% off, and 100% had the right sign. So rev-vdW-DF2 missed our pass mark (0.2 eV and 25%, with differences under 50% off and 85% right in sign). Trends between faces are barely tested. No measured case had a halogen, a precursor or a large ligand, or was on Mo or a compound.", "That check is of clean faces. Among spectators only two values were checked, water's binding among O on Ru and CO's barrier to burning among O on Rh (with 0.44 of a layer, against the measured 0.5), and the mean absolute error was 0.18 eV (20% of the mean size) in rev-vdW-DF2, 0.33 (37%) in r²SCAN+rVV10, 0.18 (21%) in optB88-vdW and 0.27 (30%) in RPBE. These are too few for a pass.", "A lower arrangement may exist. A fragment that is no step's reactant has seldom had such a start.", "Of 161 random states and tops on covered faces, a search twice as long from another seed found one lower by over 0.1 eV for 29 (18%), by 1.12 eV at most, and only a higher one for 25. It found one for 1 of the 2 that had none.", "In 14 random cases with no spin in the narrower cells, VASP's r²SCAN+rVV10 gave the saddles' heights over their two ends within 0.008 eV of this program's on average (1.0% of their mean size), and 0.04 eV at worst."], "search": "The learned potential PET-MAD relaxed 112 starts, and then 96 changes to the lowest. The starts brought the free molecule down onto the layer or into a hole in it, or took its poses from the clean face, so a lower form may lie behind a barrier. Some were set aside, as it broke up (10 starts); one of the slab's atoms left its site (6 starts); a spectator rose out of contact with the slab (4 starts). Another learned potential relaxed the lowest again. DFT relaxed 4 of the proposed structures.", "reaction": "SiH2I2(g) → SiH2I2*", "its_energy_eV": {"covered": {"rev-vdW-DF2": -0.38, "r²SCAN+rVV10": -0.39, "optB88-vdW": -0.52, "RPBE": 0.27, "range": "0.79 eV, 203% of their mean size (0.14 eV without RPBE)", "signs": "differ, but only by RPBE's"}, "clean": {"rev-vdW-DF2": -1.57, "r²SCAN+rVV10": -1.6, "optB88-vdW": -1.5, "RPBE": -0.36}}, "rise_from_the_clean_face_eV": {"rev-vdW-DF2": 1.19, "r²SCAN+rVV10": 1.21, "optB88-vdW": 0.99, "RPBE": 0.63, "range": "0.58 eV, 58% of their mean size (0.22 eV without RPBE)", "signs": "agree"}, "in_rev-vdW-DF2": {"bonded": "it lies clear of the slab", "bonded_on_the_clean_face": "I to 2 Nb and 1 Si; Si to 1 Si; I to 1 Nb", "bonds_to_the_slab_Å": "none, and the nearest contact is 3.52 Å", "own_bonds_Å": {"I1–Si2": 2.45, "Si2–H3": 1.49, "Si2–H4": 1.48, "Si2–I5": 2.45}, "bader_charge_e": 0.03, "bader_charges_e": {"I1": -0.51, "Si2": 2.28, "H3": -0.62, "H4": -0.62, "I5": -0.5}, "work_function_eV": {"the_layer_alone": 5.4, "with_it": 5.48}, "wavenumbers_cm-1": "7 14 20 25 29 82 91 314 381 503 652 767 893 2172 2208", "to_the_nearest_spectators_Å": ["Si2–Cl(l) 3.78", "Si2–Cl(l) 3.83", "I5–Cl(l) 4.00"], "structure_Å": "I1 0.00 0.00 4.76; Si2 0.02 -2.16 3.61; H3 1.31 -2.84 3.91; H4 -0.15 -1.90 2.16; I5 -1.80 -3.65 4.33; Cl(l) 2.56 -3.08 0.97; Cl(l) -0.68 -4.24 0.46; Cl(l) -4.68 -2.28 1.92"}, "notes": ["SiH2I2* is bound differently on the clean face (I to 2 Nb and 1 Si; Si to 1 Si; I to 1 Nb), so the two faces' values are of unlike states."], "doubts": ["Some of these results are doubtful; see the notes after them."], "notes_on_the_results": {"doubts": ["SiH2I2*, with the layer, moves an atom of the slab by about 1.38 Å, so it doesn't simply lie on the face as that was cut.", "On PET-MAD 13 of 112 starts of SiH2I2* broke up, so it may split where it reaches the slab, as most of those starts put it in a ready hole in the layer. Its state is only the lowest that stayed whole.", "In rev-vdW-DF2 3 of 5 starts of SiH2I2* on the clean face didn't stay as they were. The lowest of those became SiHI* + H* + I*, 0.62 eV below the given state, which may be short-lived.", "On PET-MAD 29 of 112 starts of SiH2I2* on the clean face broke up, so it may split as it lands. Its state is only the lowest that stayed whole."]}, "run_times": ["a search for a fragment's layers with the learned potential PET-MAD (107 atoms): 3,596 s on 16 vCPUs (AMD EPYC).", "anneals by molecular dynamics, and relaxations with a learned potential, and not DFT (101 atoms): 86 s on one shared H100.", "relaxations with a learned potential, and not DFT, 2 runs (101 to 106 atoms): 1 to 2 s each on one shared H100.", "rev-vdW-DF2 relaxation of a slab in our DFT code, 9 runs (101 to 106 atoms): 80 to 397 s each on 16 vCPUs (AMD EPYC, Intel Xeon).", "rev-vdW-DF2 single point on a slab in our DFT code, with a search for lower electronic states, 6 runs (101 to 106 atoms): 29 to 909 s each on 16 vCPUs (AMD EPYC, Intel Xeon).", "a search for a fragment's poses with the learned potential PET-MAD (92 atoms): 843 s on 16 vCPUs (AMD EPYC).", "a search for a fragment's poses among spectators with the learned potential PET-MAD (106 atoms): 695 s on 16 vCPUs (AMD EPYC).", "r²SCAN+rVV10 single point on a slab in our DFT code, with a search for lower electronic states, 3 runs (101 to 106 atoms): 130 to 342 s each on 16 vCPUs (AMD EPYC, Intel Xeon).", "optB88-vdW single point on a slab in our DFT code, with a search for lower electronic states, 3 runs (101 to 106 atoms): 60 to 201 s each on 16 vCPUs (AMD EPYC, Intel Xeon).", "RPBE single point on a slab in our DFT code, with a search for lower electronic states, 3 runs (101 to 106 atoms): 45 to 47 s each on 16 vCPUs (AMD EPYC).", "rev-vdW-DF2 force constants of an adsorbate by finite differences in our DFT code (106 atoms): 422 s on 16 vCPUs (AMD EPYC)."]}